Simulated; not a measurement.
{"formula": "Sc12Co6Zn", "space_group": "Im-3", "property": "relaxed structure and formation energy", "method": {"name": "r²SCAN", "program": "dft", "known_error": "On magnetic metals in our tests, it missed measured formation enthalpies by 0.08 eV per atom and volumes by 2% on average. Its competing phases and elements may have used any of our builds. Put on one zero, their energies agreed within 0.13 meV per atom in nine of ten, but about one magnetic run in fifty ended in another state."}, "notes": ["A learned potential took the relaxation's first steps, and DFT finished it. No distortion of lower symmetry was looked for, except any that an order of spins or orbitals brings, so the crystal may be unstable against one.", "The hull is built from a list of measured and predicted phases of these elements, in the same method. Most of those were relaxed by a learned potential and then loosely by DFT, which in a few left the potential's cell as it was.", "In our tests the cohesive energies of 22 transition metals missed by 0.4 eV per atom on average, and a compound carries its elements' errors in proportion.", "The states at the Fermi level are averaged over about 0.1 eV.", "The formation energy is relative to hcp Sc (ferromagnetic in r²SCAN, unlike the real metal; the moments lower that metal by about 40 meV per Sc atom), ferromagnetic fcc Co (lower in r²SCAN than its usual form) and hcp Zn.", "Our list of phases has no other structure of this formula, so none was compared.", "r²SCAN puts the magnetic metals Cr, Fe and Co too low in energy beside many of their compounds, so one that has been made can seem unstable, most of all where that element is among its competing phases. In our tests, the formation energies of CoSb, Co₂P, Zr₂Co, HfCo₂, FeGe, FeSi and Cr₃Si lay about 0.1 to 0.2 eV per atom above measured ones, but those of Pt's alloys with Cr or Fe (CrPt₃, FePt, FePt₃ and Fe₃Pt) lay about as far below.", "r²SCAN can give a metal moments that are too large, or that the real one lacks, and can choose the wrong order."], "values": {"formation_energy_eV_per_atom": -0.159, "energy_above_hull_meV_per_atom": 77, "cohesive_energy_eV_per_atom": 4.27, "band_gap_eV": 0.0, "states_at_fermi_level_per_eV_per_atom": 0.91, "unenhanced_sommerfeld_coefficient_mJ_per_K2_per_mol_of_atoms": 2.13, "density_g_per_cm3": 4.46, "volume_Å3_per_atom": 18.78, "magnetic_order": "ferrimagnetic", "kind_of_order_is_decided_in_this_method": true, "net_moment_μB_per_formula_unit": 0.8, "dimensions_of_bonding": 3, "is_polar": false, "nearest_neighbours_Å": {"Co–Co": 2.15, "Sc–Co": 2.48, "Sc–Zn": 3.15}, "neighbours": {"Sc": "4 Co (1 at 2.48, 2 at 2.74 and 1 at 3.15 Å), 1 Zn at 3.15 Å and 9 Sc (4 at 3.27, 4 at 3.30 and 1 at 3.46 Å)", "Co": "1 Co at 2.15 Å and 8 Sc (2 at 2.48, 4 at 2.74 and 2 at 3.15 Å)", "Zn": "12 Sc at 3.15 Å [icosahedron]"}, "lowest_mixture_of_other_formulas": [{"formula": "ScCo", "space_group": "Pm-3m", "share_of_atoms": 0.421, "formation_energy_eV_per_atom": -0.295, "structure_is_from": "the Materials Project"}, {"formula": "Sc3Co2Zn", "space_group": "P4/mmm", "share_of_atoms": 0.316, "formation_energy_eV_per_atom": -0.353, "structure_is_from": "OQMD"}, {"formula": "Sc", "share_of_atoms": 0.263}], "energy_above_that_mixture_meV_per_atom": 77}, "structure": {"cell": {"a": 8.937}, "sites": [["Sc", "24g", 0, 0.1935, 0.2942], ["Co", "12e", 0.1201, 0, 0.5], ["Zn", "2a", 0, 0, 0]], "relaxed_in": "r²SCAN", "before_relaxation": {"source": "a calculated one from the Alexandria database", "space_group": "Im-3", "cell": {"a": 8.936}, "sites": [["Sc", "24g", 0, 0.196, 0.2943], ["Co", "12e", 0.1208, 0, 0.5], ["Zn", "2a", 0, 0, 0]]}}, "run_times": {"relaxation_and_ground_state": ["The learned potential PET-OMat, first guess at the structure, which DFT may not use (19 atoms): 8 s on 4 vCPUs (AMD EPYC).", "r²SCAN single point, 3 runs (19 atoms): from 22 s (5×5×5 k-mesh, light settings) to 42 s (5×5×5 k-mesh, spin-polarised, light settings) on 4 vCPUs (Intel Xeon), summing to 1.7 min.", "r²SCAN single point, 8 runs (spin-polarised): from 7 s (19 atoms, 6×6×6 k-mesh, light settings) to 75 s (38 atoms, 128 k-points) on 16 vCPUs, summing to 5.4 min.", "r²SCAN relaxation, 2 runs (spin-polarised, 5 steps): 24 s (19 atoms, 5×5×5 k-mesh) and 85 s (38 atoms, 54 k-points) on 16 vCPUs.", "r²SCAN single point with band energies, 6 runs (19 atoms, 256 k-points, spin-polarised): from 33 s (bands at 59 k-points) to 81 s (bands at 48 k-points) on 16 vCPUs, summing to 4.7 min.", "Together these used 3.3 vCPU-hours."]}}